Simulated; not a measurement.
{"formula": "Ag3Al4", "space_group": "I4mm", "property": "plasma frequency and Fermi velocity", "method": {"name": "r²SCAN", "program": "The DFT code and BoltzTraP2 26.3.1", "known_error": "In our tests on 28 metals, its plasma frequencies missed the measured ones by 13% in the median and were mostly too high, most of all in the magnets Fe and FeSn, at 1.7 and 2.6 times the measured."}, "notes": ["BoltzTraP2 interpolated the bands from 1106 irreducible k-points. The sums over the Fermi surface are at 300 K, without spin–orbit coupling. The plasma frequency is Drude's, unscreened. All electrons are taken to have one mean free path λ, which isn't calculated. Correlations that make electrons heavier are left out."], "caution": "The crystal's structure or ground state is in some doubt; see the notes after the results.", "structure": {"cell": {"a": 2.863, "c": 27.962}, "sites": [["Ag", "2a", 0, 0, 0], ["Ag", "2a", 0, 0, 0.1387], ["Ag", "2a", 0, 0, 0.4219], ["Al", "2a", 0, 0, 0.2819], ["Al", "2a", 0, 0, 0.5685], ["Al", "2a", 0, 0, 0.7102], ["Al", "2a", 0, 0, 0.853]], "relaxed_in": "r²SCAN", "starting_structure": "a calculated one from the Alexandria database"}, "values": {"plasma_frequency_eV": 7.34, "rms_fermi_velocity_1e5_m_per_s": 10.4, "resistivity_times_mean_free_path_1e-16_ohm_m2": 10.1, "lowest_plasma_frequency_eV": 5.85, "highest_plasma_frequency_eV": 7.99, "resistivity_times_mean_free_path_along_best_axis_1e-16_ohm_m2": 8.73, "resistivity_times_mean_free_path_along_worst_axis_1e-16_ohm_m2": 14.5}, "ground_state": {"method": "r²SCAN", "program": "dft", "energy_above_hull_meV_per_atom": 28, "magnetic_order": "none"}, "notes_on_the_results": {"notes": ["The plasma frequency is 7.99 eV in the ab plane and 5.85 along c, with a root mean square of 7.34. On their own k-mesh, these sums have 0.31 states per eV and atom at the Fermi level.", "The resistivity times λ is 8.73 × 10⁻¹⁶ Ω m² in the ab plane and 14.5 along c, with a harmonic mean of 10.1.", "The remaining notes are on the crystal's structure and ground state.", "Another structure of this formula, one from Alexandria in space group R-3m, lies 13 meV per atom below the crystal."]}, "run_times": {"this_property": ["r²SCAN single point with band energies, 2 runs (7 atoms, 400 k-points): 19 s (bands at 80 k-points) and 28 s (bands at 198 k-points) on 4 vCPUs (Intel Xeon).", "r²SCAN single point with band energies, 5 runs (7 atoms, 400 k-points): from 9 s (bands at 320 k-points) to 23 s (bands at 1,106 k-points) on 16 vCPUs (Intel Xeon), summing to 75 s.", "BoltzTraP2, band interpolation and Boltzmann transport, 4 runs (7 atoms, 4 bands): from 7 s (80 irreducible k-points) to 12 s (1,106 irreducible k-points) on 4 vCPUs (AMD EPYC), summing to 35 s.", "Together these used 25 vCPU-minutes."]}}